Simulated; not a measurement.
{"property": "migration barrier, by several methods", "host": "HfO2", "host_structure": "monoclinic", "defect": "interstitial In", "charge": 3, "unpaired_electrons": 0, "definition": "The highest point of the lowest path that was found on which the guest can travel without end in at least one direction, counted from the defect's lowest form (a form is a relaxed local minimum), at a fixed charge and spin. As for diffusion in equilibrium, the path needn't pass through that form, though a guest that starts there has to get out of it first. The guest may take a host atom's site while that atom stays beside it (within 3.3 Å for the lowest form, unless the path has a lower one, and about 4.7 Å on the way, or 0.3 Å more in the larger cell). It leaves out the energy to form the defect, and any trapping at others. That path is r²SCAN's, for travel within the (-1 0 2) plane. A rough first look in r²SCAN tried the charges +3 and +1. This one was taken as the lowest of those over part of the gap. It needn't be the stable one at a given Fermi level.", "in_every_method": "The structures are r²SCAN's, in fixed supercells on the host's r²SCAN lattice, and the other methods' values are at those. A method shares the doubts of those that it builds on. There is no zero-point, thermal or spin–orbit term, and the two functionals have no added dispersion term. The values are for supercells with no spin polarisation, and a state with opposite moments on two parts of the defect can be lower. A charged cell has a uniform background, and no correction, which would nearly cancel in a barrier.", "check_against_measurements": "The only measured barriers of interstitials in oxides were of H, Li and He in TiO₂, SnO₂ and In₂O₃. The methods agreed far better with each other than with those. The search can miss a lower form or path, which no later method would mend, and a measured barrier can include trapping or be along a harder direction.", "methods": [{"method": "r²SCAN", "program": "dft", "how": "Plane-wave PAW DFT, on the host's r²SCAN lattice, with the supercell fixed and all atoms free. Forms were relaxed from many starts and joined by climbing-image elastic bands, in r²SCAN at 420 eV, in 96 sites with one mean-value k-point. The search then went on from its low forms and hops in 240 sites with the Γ point. In all it took 126 relaxations and 82 bands in r²SCAN. r²SCAN's barrier is from single points on the deciding structures, at 520 eV with one mean-value k-point. Those runs were made earlier, and aren't among the times below.", "known_error": "It missed 5 measured barriers in oxides by 0.42 eV on average (at worst 1.16 too low).", "barrier_eV": 2.39}, {"method": "HSE06", "program": "dft", "how": "r²SCAN's value, plus the change from r²SCAN to HSE06 in self-consistent single points, in 96 sites at 520 eV with one mean-value k-point.", "known_error": "It missed 5 measured barriers in oxides by 0.44 eV on average (at worst 1.17 too low).", "barrier_eV": 2.35}, {"method": "RPA+ on r²SCAN's orbitals", "program": "dft", "how": "r²SCAN's value, plus the change from r²SCAN to exact exchange with random-phase correlation and a local short-range correction, evaluated once on r²SCAN's orbitals. That is for the whole cell of 96 sites at 500 eV, without the cores' correlation, at the one k-point (½, ½, 0).", "known_error": "It missed 5 measured barriers in oxides by 0.47 eV on average (at worst 1.16 too low). Another k-point moved its change by up to 0.24 eV in a test with a small gap, and by 0.03 or less in four others.", "barrier_eV": 2.52, "each_run_with_its_scf": ["73.9 minutes on 60 vCPUs, with 39 GiB", "63.6 minutes on 60 vCPUs, with 39 GiB"]}, {"method": "RPA+ on HSE06's orbitals", "program": "dft", "how": "HSE06's value, plus the change from HSE06 to exact exchange with random-phase correlation and a local short-range correction, evaluated once on HSE06's orbitals. That is for the whole cell of 96 sites at 500 eV, without the cores' correlation, at the one k-point (½, ½, 0).", "known_error": "It missed 5 measured barriers in oxides by 0.47 eV on average (at worst 1.16 too low). Other k-points moved its change by up to 0.05 eV in five hops in Si and Ge.", "barrier_eV": 2.53, "each_run_with_its_scf": ["73.5 minutes on 60 vCPUs, with 62 GiB", "76.3 minutes on 60 vCPUs, with 63 GiB"]}, {"method": "CCSD(T) embedded in RPA+", "program": "dft", "how": "The value in RPA+ on HSE06's orbitals, plus the change when coupled cluster with singles, doubles and perturbative triples replaces it for a region around the defect, in the same cell and at the same k-point. It keeps about 8 to 11 virtual natural orbitals for each occupied one, with an MP2 correction for more. The rest of the crystal stays in RPA+.", "known_error": "It missed 5 measured barriers in oxides by 0.46 eV on average (at worst 1.13 too low). A larger region or more virtual orbitals moved it by up to 0.03 eV in five simple closed-shell hops.", "why_null": "It wasn't run, since a region of whole shells, with all the nearest neighbours of the atoms that change, would have over about 48 occupied orbitals, the limit that was set for these machines' memory.", "barrier_eV": null}], "structures": {"about": "r²SCAN's places in the smaller cell, in Å, of the atoms near the change, at the minimum and then at the saddle, where like atoms are paired by nearness. The saddle needn't lie beside the minimum, so the arrows needn't show a single hop, and an atom's periodic image may be nearer to the guest than the place that is shown.", "unit_cell_ang": [[5.114, 0.0, 0.0], [0.0, 5.182, 0.0], [-0.871, 0.0, 5.223]], "supercell_ang": [[-1.741, 0.0, 10.446], [9.357, 0.0, 5.223], [-0.871, 10.363, 5.223]], "atoms": ["In 0.00 0.00 0.00 → 0.64 0.00 0.62", "Hf 3.13 0.00 1.34 → 3.83 0.23 0.52", "O 4.84 1.02 1.62 → 4.81 1.26 1.82", "O 4.20 -1.57 0.64 → 4.28 -1.66 0.61", "O -0.40 1.10 1.65 → -0.52 1.22 1.73", "O 2.47 1.45 -0.13 → 2.34 1.46 -0.07", "O -0.96 -1.62 0.75 → -0.83 -1.47 0.62", "O 1.87 -1.00 -0.34 → 2.03 -1.06 -0.44", "O -0.38 -0.69 -1.95 → -0.38 -0.74 -2.04", "O 0.17 1.84 -1.01 → 0.07 1.69 -0.87", "O 3.79 -0.65 3.26 → 3.85 -0.72 3.17", "O 5.25 1.96 -0.98 → 4.97 1.58 -0.68", "O 1.46 -1.13 2.23 → 1.30 -1.19 2.27", "O 1.97 1.54 2.49 → 1.79 1.62 2.57", "O 4.61 -0.60 -1.96 → 4.58 -0.63 -1.84", "Hf 1.61 0.47 -2.03 → 1.33 0.40 -2.03", "Hf -2.34 -0.04 1.54 → -2.24 -0.02 1.43", "Hf 0.95 2.70 0.93 → 0.87 2.78 0.99", "Hf 0.89 -2.75 0.96 → 0.91 -2.80 0.96", "O -2.64 1.40 -0.02 → -2.73 1.43 -0.02", "Hf 0.42 0.39 3.54 → 0.40 0.42 3.62", "Hf -1.67 -2.29 -1.28 → -1.61 -2.20 -1.28", "Hf 3.55 -2.21 -1.28 → 3.55 -2.31 -1.33"]}, "run_times": ["r²SCAN single point, in the DFT code, 2 runs (97 atoms): 16 s each on 16 vCPUs (AMD EPYC).", "HSE06 single point, in the DFT code, 2 runs (97 atoms): 84 s each on 16 vCPUs (AMD EPYC).", "RPA+ single point on r²SCAN's orbitals, in the DFT code, 2 runs (97 atoms): 3,819 to 4,437 s each on 60 vCPUs (Intel Xeon).", "RPA+ single point on HSE06's orbitals, in the DFT code, 2 runs (97 atoms): 4,411 to 4,579 s each on 60 vCPUs (Intel Xeon)."]}